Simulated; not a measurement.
{"formula": "Y(CH3ON)2(HCO2)3", "space_group": "C2", "property": "band gap", "method": {"name": "HSE06, without phonons or spin–orbit coupling, but for the values that name the coupling", "program": "dft"}, "notes": ["HSE06's band edges were sought on its k-mesh, at points where the ground state's bands lie at or near their edges, and where its own levels pointed to a narrower gap. So a place that symmetry doesn't fix is usually taken from those bands, and is only rough.", "Coordinates of k are in the reciprocal axes of the conventional cell.", "The remaining notes are on the crystal's structure and ground state.", "Another structure of this formula may hold other molecules, as an isomer does, and then isn't a form of the same compound."], "caution": "The crystal's structure or ground state is in some doubt; see the notes after the results.", "structure": {"cell": {"a": 11.301, "b": 7.071, "c": 6.531, "beta": 108.93}, "sites": [["N", "4c", 0.1508, 0, 0.9696], ["H", "2a", 0, 0.6018, 0], ["H", "4c", 0.0125, 0.9773, 0.6817], ["H", "4c", 0.1246, 0.1366, 0.9737], ["H", "4c", 0.1884, 0.1495, 0.3896], ["H", "4c", 0.2189, 0.9413, 0.0968], ["Y", "2b", 0, 0.5179, 0.5], ["C", "2a", 0, 0.4473, 0], ["C", "4c", 0.089, 0.9001, 0.799], ["C", "4c", 0.2394, 0.2207, 0.5432], ["O", "4c", 0.0037, 0.3637, 0.8316], ["O", "4c", 0.1123, 0.7326, 0.7672], ["O", "4c", 0.147, 0.6871, 0.3706], ["O", "4c", 0.1767, 0.3313, 0.6202]], "relaxed_in": "r²SCAN", "starting_structure": "a measured one from the Crystallography Open Database"}, "values": {"band_gap_eV": 6.44, "gap_type": "indirect", "valence_top_at": "zone-boundary point k = (1, 0, −0.5)", "conduction_bottom_at": "near k = (0.01, 0.55, 0.48)", "least_direct_gap_eV": 6.5, "least_direct_gap_at": "near k = (0.01, 0.55, 0.48)", "band_gap_with_spin_orbit_eV": 6.44}, "ground_state": {"method": "r²SCAN", "program": "dft", "energy_above_hull_meV_per_atom": 121, "band_gap_eV": 5.15, "magnetic_order": "none"}, "notes_on_the_results": {"notes": ["Spin–orbit coupling doesn't change the gap in r²SCAN on this structure, and so is taken not to change HSE06's.", "The remaining notes are on the crystal's structure and ground state.", "Another structure of this formula, a measured one (COD 1562659) in space group C222_1, lies 6 meV per atom below the crystal."], "on_the_method": {"known_error": "In our tests on 19 crystals other than halides to which it gave over 6 eV, HSE06 missed the measured gap, mostly an edge of absorption, by 0.65 eV on average, and was usually too narrow."}}, "run_times": {"this_property": ["HSE06 single point with band energies (25 atoms, 3×3×3 k-mesh, bands at 7 k-points): 21 s on 16 vCPUs (AMD EPYC).", "r²SCAN+SOC single point with band energies (25 atoms, 48 k-points, with a search for the band edges over many further k-points): 28 s on 16 vCPUs (AMD EPYC).", "Together these used 13 vCPU-minutes.", "Of these, the runs added for a study of the band edges with spin–orbit coupling (methods run: r²SCAN+SOC) used 7.5 vCPU-minutes.", "A calculation may also rest on runs that weren't added for it."]}}